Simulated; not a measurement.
{"formula": "LiFe3O4", "space_group": "P-1", "property": "relaxed structure and formation energy", "method": {"name": "r²SCAN+U (U = 2.5 eV on Fe)", "program": "dft", "known_error": "On oxides and halides with a U in our tests, it missed measured formation enthalpies by 0.03 eV per atom and volumes by 1% on average. Its competing phases and elements may have used any of our builds. Put on one zero, their energies agreed within 0.13 meV per atom in nine of ten, but about one magnetic run in fifty ended in another state."}, "notes": ["A learned potential took the relaxation's first steps, and DFT finished it. No distortion of lower symmetry was looked for, except any that an order of spins or orbitals brings, so the crystal may be unstable against one.", "The hull is built from a list of measured and predicted phases of these elements, in the same method. Most of those were relaxed by a learned potential and then loosely by DFT, which in a few left the potential's cell as it was.", "The energies of the metals with a U, and of O₂, F₂ and Cl₂, each have a shift that is fitted to measured formation enthalpies.", "A label such as Fe1 counts that element's sites, in the structure's order.", "The formation energy is relative to bcc Li, Fe's fitted energy and O₂'s fitted energy.", "Its gap is called direct or indirect in the zone of the magnetic cell, which is twice as large as the crystal's primitive cell and folds its bands.", "In our tests on oxides, the gap in r²SCAN with a U missed measured ones by 0.5 eV on average, and was about as often too wide as too narrow.", "r²SCAN+U can choose the wrong magnetic order, or give one to a crystal that really has none.", "With a U, an order of the d orbitals can distort a crystal far more than it really does."], "caution": "Some of these results are doubtful; see the notes after them.", "structure": {"cell": {"a": 3.033, "b": 5.122, "c": 5.125, "alpha": 107.19, "beta": 90.17, "gamma": 90.27}, "sites": [["Li", "1a", 0, 0, 0], ["Fe", "1e", 0.5, 0.5, 0], ["Fe", "1f", 0.5, 0, 0.5], ["Fe", "1g", 0, 0.5, 0.5], ["O", "2i", 0.0001, 0.262, 0.7768], ["O", "2i", 0.48, 0.7437, 0.7419]], "relaxed_in": "r²SCAN+U (U = 2.5 eV on Fe)", "before_relaxation": {"source": "a calculated one from the Materials Project", "space_group": "P2/m", "cell": {"a": 5.176, "b": 3.062, "c": 5.211, "beta": 107.15}, "sites": [["Li", "1a", 0, 0, 0], ["Fe", "1e", 0.5, 0.5, 0], ["Fe", "1f", 0, 0.5, 0.5], ["Fe", "1g", 0.5, 0, 0.5], ["O", "2m", 0.2641, 0, 0.7762], ["O", "2n", 0.2584, 0.5, 0.2535]]}}, "values": {"formation_energy_eV_per_atom": -1.669, "energy_above_hull_meV_per_atom": 27, "band_gap_eV": 0.97, "gap_is_direct": false, "least_direct_gap_eV": 1.0, "density_g_per_cm3": 5.21, "volume_Å3_per_atom": 9.51, "magnetic_order": "antiferromagnetic", "kind_of_order_is_decided_in_this_method": true, "net_moment_μB_per_formula_unit": 0.0, "dimensions_of_bonding": 3, "is_polar": false, "nearest_neighbours_Å": {"Li–O": 2.0, "Fe–O": 2.06}, "neighbours": {"Li": "6 O (2 at 2.00, 2 at 2.14 and 2 at 2.21 Å) [LiO₆ octahedron, uneven bonds]", "Fe1": "6 O (2 at 2.06 and 4 at 2.07 Å) [FeO₆ octahedron, angles 86 to 94°]", "Fe2": "6 O (2 at 2.06, 2 at 2.23 and 2 at 2.24 Å) [FeO₆ octahedron, angles 86 to 94°]", "Fe3": "6 O (2 at 2.07, 2 at 2.13 and 2 at 2.17 Å) [FeO₆ octahedron]", "O1": "1 Li at 2.00 Å and 5 Fe at 2.06 to 2.24 Å", "O2": "4 Fe (1 at 2.06, 2 at 2.07 and 1 at 2.17 Å) and 2 Li at 2.14 and 2.21 Å"}, "shortest_distances_of_other_pairs_Å": {"Li–Fe": 2.97, "Fe–Fe": 2.97, "Li–Li": 3.03}, "lowest_mixture_of_other_formulas": [{"formula": "LiFeO2", "space_group": "I4_1/amd", "share_of_atoms": 0.5, "formation_energy_eV_per_atom": -1.949, "structure_is_from": "the Materials Project"}, {"formula": "Fe3O4", "space_group": "Imma", "share_of_atoms": 0.438, "formation_energy_eV_per_atom": -1.65, "structure_is_from": "the Materials Project"}, {"formula": "Fe", "share_of_atoms": 0.062}], "energy_above_that_mixture_meV_per_atom": 27}, "notes_on_the_results": {"notes": ["The crystal's relaxation began in space group P2/m with 8 atoms in the primitive cell, and didn't keep that symmetry.", "Through its 6 O, Li shares edges with 2 Li and 10 Fe, and corners with 6 Fe. Through their 6 O, Fe1 and Fe2 each share edges with 4 Li and 8 Fe, and corners with 6 Fe (Fe–O–Fe 174 to 176°). Through its 6 O, Fe3 shares edges with 2 Li and 10 Fe, and corners with 6 Li.", "Another structure of this formula, one from the Materials Project in space group C2/m, lies 1 meV per atom above the crystal, which counts as a tie, and its volume is about 3% larger.", "The lowest calculated mixture of competing phases rests on the fitted energy of Fe, with which that metal's compounds are usually off by 0.1 eV for each of its atoms, and seldom by over 0.3. Alloys and other metal-rich compounds of Fe are left out in r²SCAN+U, and one of them might lower the mixture.", "In rougher runs, whose k-points may differ, another magnetic order lies only 1.5 meV per Fe above the one that is given, and has a gap in r²SCAN+U that is about 0.4 eV narrower.", "Occupations of the d shells' natural orbitals, out of 1 for each spin, with U = 2.5 eV on Fe: Fe1, majority 1.00 × 3, 0.99 × 2 and minority 0.28, 0.26, 0.14, 0.10, 0.09; Fe2, majority 1.00 × 3, 0.99, 0.98 and minority 0.96, 0.15, 0.08, 0.05 × 2; Fe3, majority 1.00 × 3, 0.99 × 2 and minority 0.92, 0.15, 0.10, 0.05, 0.04.", "The electrons with a U may settle in several states, and this is the lowest that a search found in this cell. The orbitals with a U have less symmetry than the starting structure, and the atoms were free to follow."]}, "run_times": {"relaxation_and_ground_state": ["The learned potential PET-OMat, first guess at the structure, which DFT may not use (8 atoms): 8 s on 4 vCPUs (Intel Xeon).", "r²SCAN+U single point, 31 runs: from 5 s (8 atoms, 144 k-points, light settings) to 29 s (8 atoms, 480 k-points, spin-polarised) on 4 vCPUs (Intel Xeon), summing to 7.5 min.", "r²SCAN+U single point, 26 runs (spin-polarised): from 6 s (16 atoms, 80 k-points, light settings) to 76 s (16 atoms, 280 k-points) on 16 vCPUs, summing to 5.8 min.", "r²SCAN+U search for the lowest filling of the orbitals, 3 runs (spin-polarised, light settings): from 46 s to 82 s (both of those: 8 atoms, 45 k-points) on 4 vCPUs (Intel Xeon), summing to 3.4 min.", "r²SCAN+U relaxation, 16 runs (spin-polarised): from 14 s (8 atoms, 250 k-points, 9 steps) to 85 s (16 atoms, 5×5×5 k-mesh, 10 steps) on 16 vCPUs, summing to 9.3 min.", "r²SCAN+U single point with band energies, 3 runs (16 atoms, 294 k-points, spin-polarised): from 26 s to 35 s (both of those: bands at 45 k-points) on 16 vCPUs (Intel Xeon), summing to 93 s.", "Together these used 5.2 vCPU-hours."]}}